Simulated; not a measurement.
{"step": "SiBrI* → SiBr* + I*", "face": "tetragonal MoSi₂(110)", "about": "Part of a network of reactions for the thermal atomic layer deposition of MoSi2 on itself. The slab was cut from the crystal at rev-vdW-DF2's lattice (a = 3.215, c = 7.867 Å), and is 6.8 Å thick, with its lowest 50% of atoms held and Mo and Si outermost. In rev-vdW-DF2 its surface energy is 8% above that of the lowest face that was tried, (112), at chemical potentials midway between those of the film's equilibria with its two neighbouring solids. In rev-vdW-DF2's tests of this slab with Cl, CO and an adatom, a finer k-mesh than the energies' moved an energy of adsorption by up to 0.005 eV (0.2%), a wider cell (where the site was the same) by 0.007 eV (0.3%), and more held layers by 0.04 eV (2.1%), where the percentages are of those energies' mean size. The film is taken to be this form of the crystal, though it may grow in another, or be amorphous.", "method": "Plane-wave PAW DFT in our DFT code. rev-vdW-DF2 made the structures and vibrations, from starts that learned potentials proposed, and r²SCAN+rVV10, optB88-vdW and RPBE are single points on those structures. optB88-vdW is close kin to rev-vdW-DF2, so their agreement shows little, and RPBE has no dispersion, so it binds large fragments too weakly. A star marks what is adsorbed. Each fragment is alone in its cell on a clean face, where a film that grows is crowded and rough. Energies are electronic, with no zero-point energy unless they say so. The slab is Mo28Si56, with its lowest 42 atoms held, in a cell of 1.25 nm² by 22.5 Å, with a dipole correction. Its k-mesh is 2×2 shifted for structures and 3×3 for energies, which are extrapolated from a Gaussian smearing of 0.2 eV. Each energy had a search for lower electronic states. rev-vdW-DF2's also tested for a magnet, and the other methods have spin only where it found one. Wavenumbers are with the slab held still, so by the reduced mass the stretch of a bond to one of its atoms is too low, by up to about half where that atom is much the lighter. Reactants and products are each at their lowest found, and apart, from runs that aren't among those timed here. Atoms count as bonded within 1.22 times the sum of their covalent radii plus 0.1 Å, and hollows of different stacking aren't told apart.", "search": "The learned potential PET-MAD began 18 scans and 40 guesses with the bonds half made, and refined the lowest, which it also tried at 24 other places. Another learned potential climbed from 32 copies of the lowest tops. DFT tried 2 of the lowest paths, and a lower one may exist. Moves between sites and conformers are taken to be faster than the step. One calculator jumped between all these structures, which is the likely cause of any warning on its trajectory's energy.", "known_errors": ["Against 15 barriers of small molecules on Ru, Rh, Ir and NiAl, derived from measurements (three are those of functionals that match molecular beams, one of them RPBE), the mean absolute error was 0.41 eV (46% of the mean size) in rev-vdW-DF2, 0.50 (55%) in r²SCAN+rVV10, 0.35 (39%) in optB88-vdW and 0.16 (18%) in RPBE. On average rev-vdW-DF2 put the 7 from the gas 0.56 eV (77%) too low, the 5 splittings on the surface 0.29 eV (31%) too low and the 3 recombinations 0.28 eV (22%) too high. In rev-vdW-DF2, 29 differences between them of over 0.2 eV (0.87 on average) were 58% off, and 86% had the right sign. So rev-vdW-DF2 missed our pass mark (0.2 eV and 25%, with differences under 50% off and 85% right in sign). RPBE met it. Trends between faces are barely tested. No measured case had a halogen, a precursor or a large ligand, or was on Mo or a silicide.", "A random 162 steps were searched again on PET-MAD alone, about three times as hard and from another seed. In rev-vdW-DF2 its top was over 0.1 eV lower (about 14% of a typical barrier) in 24, and that much higher in 11. Only 10 of the lower ones were converged saddles that lead to the products, and those were at most 0.5 eV lower.", "As a test of the program alone, VASP made r²SCAN+rVV10 single points on the same structures for 1099 steps of smaller fragments without spin. Its barriers differed from our DFT code's by a mean 0.004 eV (0.6% of their mean size), and by at most 0.03."], "outcome": "On the lowest proposed path DFT found no saddle, and its start relaxed straight to the products. The top is no stationary point: DFT relaxed it with its reacting coordinates held where PET-MAD's path was highest, and with springs on any other bond within the adsorbate that was about to part.", "top_above_the_reactants_eV": {"rev-vdW-DF2": 0.07, "r²SCAN+rVV10": 0.07, "optB88-vdW": 0.09, "RPBE": 0.14, "range": "0.07 eV, of values near zero (0.02 eV without RPBE)"}, "reaction_energy_eV": {"rev-vdW-DF2": -0.09, "r²SCAN+rVV10": -0.17, "optB88-vdW": -0.11, "RPBE": -0.15, "range": "0.08 eV, 62% of their mean size (0.08 eV without RPBE)", "signs": "agree"}, "rates": {"about": "By transition-state theory, at kT/h over the highest in free energy of the top and the two sides, with no tunnelling, diffusion or count of equivalent paths. Where two fragments meet, a constant is per site, and is to be multiplied by both coverages. The adsorbate's atoms vibrate harmonically on a rigid slab, with imaginary modes and those under 50 cm⁻¹ raised to that, which understates the entropy of what is loosely bound.", "°C": [200, 300, 400], "forward": {"rev-vdW-DF2_zero_point_change_to_the_top_eV": -0.01, "rev-vdW-DF2_prefactor_over_the_top_at_300_°C_per_s": "3.6e+12", "log10_rate_constant_per_s": {"rev-vdW-DF2": [11.9, 12.0, 12.1], "r²SCAN+rVV10": [11.9, 12.0, 12.1], "optB88-vdW": [11.7, 11.8, 12.0], "RPBE": [11.2, 11.4, 11.6], "range": [0.7, 0.6, 0.5], "range_without_RPBE": [0.2, 0.2, 0.1]}}, "backward": {"rev-vdW-DF2_zero_point_change_to_the_top_eV": -0.01, "rev-vdW-DF2_prefactor_over_the_top_at_300_°C_per_s": "2.4e+12", "log10_rate_constant_per_s": {"rev-vdW-DF2": [10.8, 11.1, 11.3], "r²SCAN+rVV10": [9.9, 10.4, 10.7], "optB88-vdW": [10.4, 10.7, 11.0], "RPBE": [9.4, 9.9, 10.3], "range": [1.4, 1.2, 1.0], "range_without_RPBE": [0.9, 0.7, 0.6]}}}, "in_rev-vdW-DF2": {"apart": {"SiBrI*": "Br to 1 Mo; Si to 1 Mo and 2 Si; I to 1 Mo", "I*": "I to 1 Mo", "SiBr*": "Si to 2 Mo and 2 Si; Br to 1 Mo"}, "along_the_path": {"top": {"eV_against_the_top_on_the_structures_mesh": 0.0, "parting_Si2–I3_Å": 3.09, "bonded": "Br to 1 Mo; Si to 1 Mo and 2 Si; I to 1 Mo"}, "after": {"eV_against_the_top_on_the_structures_mesh": -0.2, "parting_Si2–I3_Å": 3.7, "bonded": "Br to 1 Mo; Si to 2 Mo and 2 Si; I to 1 Mo"}}, "at_the_top": {"bonds_to_the_slab_Å": {"Br1–Mo(s)": [2.78], "Si2–Si(s)": [2.31, 2.65], "Si2–Mo(s)": [2.59], "I3–Mo(s)": [2.83]}, "own_bonds_Å": {"Br1–Si2": 2.46, "Si2–I3": 3.09}, "bader_charge_e": -0.5, "bader_charges_e": {"Br1": -0.51, "Si2": 0.35, "I3": -0.35}, "work_function_eV": {"clean": 4.45, "with_it": 4.74}, "d_band_centre_of_the_bonded_atoms_when_clean_eV": -0.11, "largest_move_of_a_slab_atom_Å": 0.22, "wavenumbers_cm-1": "27i 41 49 58 90 108 153 236 306", "structure_Å": "Br1 0.00 0.00 2.68; Si2 1.07 2.05 1.85; I3 3.88 1.09 2.71; Mo(s) 0.11 -0.62 -0.03; Si(s) 1.93 1.22 -0.14; Si(s) -0.79 1.88 -0.04; Mo(s) 0.97 3.82 -0.04; Mo(s) 4.43 0.85 -0.06"}}, "run_times": ["a search for a fragment's poses with the learned potential PET-MAD (87 atoms): 618 s on 16 vCPUs (Intel Xeon).", "a search for a step's saddles with the learned potential PET-MAD (87 atoms): 552 s on 16 vCPUs (Intel Xeon).", "rev-vdW-DF2 search for a saddle and its ends in our DFT code, with the learned potential PET-MAD choosing the steps, 2 runs (87 atoms): 318 to 1,224 s each on 16 vCPUs (AMD EPYC, Intel Xeon).", "rev-vdW-DF2 relaxation of a slab in our DFT code (84 atoms): 23 s on 16 vCPUs (AMD EPYC).", "rev-vdW-DF2 single point on a slab in our DFT code, with a search for lower electronic states, 3 runs (84 to 87 atoms): 35 to 324 s each on 16 vCPUs (AMD EPYC, Intel Xeon).", "r²SCAN+rVV10 single point on a slab in our DFT code, with a search for lower electronic states, 2 runs (84 to 87 atoms): 108 to 251 s each on 16 vCPUs (AMD EPYC, Intel Xeon).", "optB88-vdW single point on a slab in our DFT code, with a search for lower electronic states, 2 runs (84 to 87 atoms): 36 to 63 s each on 16 vCPUs (AMD EPYC, Intel Xeon).", "RPBE single point on a slab in our DFT code, with a search for lower electronic states, 2 runs (84 to 87 atoms): 96 to 101 s each on 16 vCPUs (Intel Xeon).", "searches for saddles and their ends with a learned potential, and not DFT (87 atoms): 21 s on one shared H100.", "rev-vdW-DF2 force constants of an adsorbate by finite differences in our DFT code (87 atoms): 209 s on 16 vCPUs (AMD EPYC)."]}